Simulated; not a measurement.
{"formula": "AgCuF6", "space_group": "R-3", "property": "lattice thermal conductivity", "of": {"temperature_K": 300}, "method": {"name": "the phonons' Boltzmann equation with three-phonon, four-phonon and isotope scattering but none by spins, and wave-like tunnelling between branches, on forces from r²SCAN", "program": "The DFT code, phono3py 4.13 and FourPhonon 1.3, with our own scripts for the force constants", "known_error": "In our test of r²SCAN near 300 K on 44 crystals that are bonded in three dimensions, it lay typically 13% above single crystals' measured values and 50% above polycrystals', and one in ten was off by a factor of 2. None of those was a metal or a magnet, or held hydrogen."}, "notes": ["Ag and Cu are ordered here on sites with like surroundings, over which a real sample may mix them at random. The conductivity is the ordered model's. Scattering by disorder is left out, so the disordered alloy's may be several times lower, above all where it mixes unlike masses.", "The conductivity is a mean over directions, for the perfect lattice as it is at 0 K, whether or not that survives to this temperature.", "The force constants were fitted to the forces in 170 randomly displaced supercells, with Born charges found by perturbation theory with PBEsol+U, on the crystal as relaxed in that, with a U of 5 eV on Ag and 7 eV on Cu.", "The forces are those of the ferrimagnetic state that was calculated, at 0 K. Heat that the spins carry is left out, and so is their scattering of phonons. That scattering would lower the lattice's part, above all where the spins are disordered. In our test at 300 K, MnF₂, MnO and MnTe, and NiO and Fe₂O₃ with a U, came out at 0.7 to 1.4 times their measured conductivities, but Cr₂O₃ at 3.4 times.", "The strongest bonds set the cubic forces' share, which says little of a loosely held atom.", "The carriers' medians are weighted by the heat that each mode carries, and that of the free path needn't be the product of the other two. These medians follow whichever modes still carry the heat, so more scattering can raise them.", "Branches are counted from the lowest at each wavevector.", "The phonons' mesh has 1,089 wavevectors, and a listed mode's share of the heat is that of all its equivalent wavevectors together. The modes nearest Γ also stand for the longer waves that the mesh misses, so their shares, and those of the lowest frequencies, depend on the mesh.", "Tunnelling between branches is in the conductivity, and is left out of the shares of the heat and of the medians.", "The heat capacity and the diffusivity too are the vibrations' alone.", "Wavevectors q are in the reciprocal axes of the conventional cell.", "The remaining notes are on the crystal's structure and ground state.", "r²SCAN can choose the wrong magnetic order, or give one to a crystal that really has none."], "caution": "The crystal's structure or ground state is in some doubt; see the notes after the results.", "structure": {"cell": {"a": 5.027, "c": 13.683}, "sites": [["Ag", "3a", 0, 0, 0], ["Cu", "3b", 0, 0, 0.5], ["F", "18f", 0.018, 0.3742, 0.246]], "relaxed_in": "r²SCAN", "starting_structure": "a calculated one from the Alexandria database"}, "values": {"conductivity_W_per_m_K": 9.3, "conductivity_by_axis_W_per_m_K": {"a": 7.9, "b": 7.9, "c": 12}, "isotopically_pure_conductivity_W_per_m_K": 9.3, "conductivity_in_100_nm_grains_W_per_m_K": 6.6, "conductivity_by_axis_within_one_100_nm_grain_W_per_m_K": {"a": 5.7, "b": 5.7, "c": 8.3}, "frequency_below_which_heat_is_carried_in_100_nm_grains_cm-1": {"50%": 74, "90%": 215}, "percent_of_heat_by_the_lowest_three_branches_in_100_nm_grains": 80, "lattice_thermal_diffusivity_mm2_per_s": 3.3, "isochoric_heat_capacity_MJ_per_m3_K": 2.8, "heat_carriers": {"median_free_path_nm": 29, "median_speed_km_per_s": 3.0, "median_lifetime_ps": 9.2, "percent_of_heat_capacity_that_carries_half_the_heat": 2.0}, "frequency_below_which_heat_is_carried_cm-1": {"50%": 60, "90%": 164}, "percent_of_heat_by_frequency_cm-1": {"0 to 50": 41, "50 to 100": 40, "100 to 150": 7, "150 to 200": 4, "200 to 250": 1, "250 to 300": 2, "over 300": 4}, "percent_of_heat_by_branch": {"1": 38, "2": 31, "3": 16, "4": 1, "5": 1, "6": 2, "7 to 24": 10}, "modes_that_carry_the_most_heat": [{"branch": 2, "at": "q = (1/11, 0, 0)", "equivalent_wavevectors": 6, "frequency_cm-1": 20, "speed_km_per_s": 4.3, "lifetime_ps": 54, "percent_of_heat": 4.3}, {"branch": 1, "at": "q = (1/11, 0, 0)", "equivalent_wavevectors": 6, "frequency_cm-1": 16, "speed_km_per_s": 3.7, "lifetime_ps": 71, "percent_of_heat": 4.1}, {"branch": 2, "at": "q = (0, 1/11, 1/3)", "equivalent_wavevectors": 6, "frequency_cm-1": 26, "speed_km_per_s": 3.6, "lifetime_ps": 51, "percent_of_heat": 2.9}, {"branch": 3, "at": "q = (1/11, 0, 0)", "equivalent_wavevectors": 6, "frequency_cm-1": 29, "speed_km_per_s": 4.9, "lifetime_ps": 24, "percent_of_heat": 2.5}, {"branch": 1, "at": "q = (0, 1/11, 1/3)", "equivalent_wavevectors": 6, "frequency_cm-1": 21, "speed_km_per_s": 2.6, "lifetime_ps": 57, "percent_of_heat": 1.7}, {"branch": 1, "at": "q = (1/11, 0, 1/3)", "equivalent_wavevectors": 6, "frequency_cm-1": 19, "speed_km_per_s": 1.9, "lifetime_ps": 93, "percent_of_heat": 1.4}, {"branch": 2, "at": "q = (2/11, −1/11, 1/3)", "equivalent_wavevectors": 6, "frequency_cm-1": 41, "speed_km_per_s": 4.2, "lifetime_ps": 18, "percent_of_heat": 1.1}, {"branch": 1, "at": "q = (2/11, −1/11, 1/3)", "equivalent_wavevectors": 6, "frequency_cm-1": 30, "speed_km_per_s": 3.2, "lifetime_ps": 31, "percent_of_heat": 1.1}], "heat_capacity_weighted_anharmonic_linewidth_percent_of_frequency": 1.9, "cubic_forces_at_classical_thermal_displacements_percent_of_harmonic": 20, "four_phonon_percent_of_heat_carrying_phonons_scattering": 8, "tunnelling_percent_of_conductivity": 3}, "ground_state": {"method": "r²SCAN", "program": "dft", "energy_above_hull_meV_per_atom": 1, "magnetic_order": "ferrimagnetic"}, "notes_on_the_results": {"notes": ["The conductivity would be 9% higher without four-phonon scattering, and 2% lower in the relaxation-time approximation.", "Our own correction for the longest sound waves, which phono3py's mesh samples poorly, gives 9% of the conductivity.", "The grains' walls are taken to scatter every phonon. The conductivity in grains includes 0.31 W/(m K) of tunnelling, which was calculated again with the walls' scattering added to the modes' widths. The values by axis within one grain include tunnelling.", "Tunnelling isn't calculated again for the mean values without four-phonon scattering and with one isotope of each element, but is held at 0.32 W/(m K).", "By the fitted force constants, the lowest optical mode at Γ is 132 cm⁻¹, with 100% of its kinetic energy on F; and the lowest mode of the waves that double the cell, at q = (0, 1/2, 1), is 75 cm⁻¹, with 44% of its kinetic energy on Ag, 32% on F and 23% on Cu. A mode can be low because its atoms are heavy, so these shares needn't show which atom is held most loosely.", "A separate calculation of its harmonic spectrum, by frozen waves, found no imaginary mode at its own wavevectors.", "The remaining notes are on the crystal's structure and ground state.", "Without a U, the gap in r²SCAN of a compound with moments on an open d shell can be several times too narrow."]}, "run_times": {"this_property": ["Drawing of randomly displaced supercells: 2 s on 4 vCPUs (Intel Xeon).", "r²SCAN single point, 158 runs (spin-polarised): from 8 s (24 atoms, 24 k-points) to 58 s (40 atoms, 50 k-points) on 16 vCPUs, summing to 44 min.", "r²SCAN single point, 16 runs (24 atoms, 18 k-points, spin-polarised): 23 to 34 s each on 4 vCPUs (Intel Xeon), summing to 7.7 min.", "PBEsol+U single point, 2 runs (8 atoms, spin-polarised): 8 s (98 k-points) and 13 s (432 k-points) on 4 vCPUs (Intel Xeon).", "PBEsol+U relaxation (8 atoms, 98 k-points, spin-polarised, 7 steps): 10 s on 4 vCPUs (Intel Xeon).", "PBEsol+U single point with band energies, 3 runs (8 atoms, 432 k-points, spin-polarised): from 11 s (bands at 15 k-points) to 16 s (bands at 93 k-points) on 4 vCPUs (Intel Xeon), summing to 39 s.", "PBEsol+U DFPT permittivity and Born charges with their ground state (8 atoms, 6×6×6 k-mesh, further k-points of its own for the field's response, spin-polarised): 25 s on 16 vCPUs (AMD EPYC).", "phono3py and FourPhonon, phonon Boltzmann transport with three-phonon scattering and randomly sampled four-phonon processes, after a fit of force constants to given forces (8 atoms, 1,089 three-phonon q-points): 3.0 min on 16 vCPUs (Intel Xeon).", "Together these used 13 vCPU-hours."]}}